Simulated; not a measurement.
{"formula": "BaFe2O4", "space_group": "P6_322", "property": "Bader charges", "method": {"name": "r²SCAN+U (U = 2.5 eV on Fe), with Bader's analysis of the density", "program": "our DFT code", "known_error": "In our tests on over 100 crystals, our DFT code's and VASP's mean charges of an element differed by 0.01 e in the median, and by about 0.3 e at most, in perchlorates, where our DFT code's match a calculation with all the electrons."}, "notes": ["A Bader charge is not an oxidation state: in a salt it's usually smaller, and in an alloy it also counts how the atoms share the space.", "Our own script averages the atoms' charges, and gives any maximum of the density on a bond between two like atoms of a non-metal or metalloid to those atoms.", "The remaining notes are on the crystal's structure and ground state.", "In our tests on oxides, the gap in r²SCAN with a U missed measured ones by 0.5 eV on average, and was about as often too wide as too narrow.", "r²SCAN+U can choose the wrong magnetic order, or give one to a crystal that really has none."], "caution": "The crystal's structure or ground state is in some doubt; see the notes after the results.", "values": {"mean_charges_e": {"Ba": 1.66, "Fe": 1.76, "O": -1.29}, "mean_basin_volumes_Å3": {"Ba": 26.4, "Fe": 10.1, "O": 16.5}}, "structure": {"cell": {"a": 5.399, "c": 9.04}, "sites": [["Ba", "2b", 0, 0, 0.25], ["Fe", "4f", "1/3", "2/3", 0.0469], ["O", "2c", "1/3", "2/3", 0.25], ["O", "6g", 0.328, 0, 0]], "relaxed_in": "r²SCAN+U (U = 2.5 eV on Fe)", "starting_structure": "a calculated one from the Materials Project"}, "ground_state": {"method": "r²SCAN+U", "program": "our DFT code", "energy_above_hull_meV_per_atom": 31, "magnetic_order": "antiferromagnetic"}, "notes_on_the_results": {"notes": ["The remaining notes are on the crystal's structure and ground state.", "The crystal lies 31 meV per atom above another structure of this formula, one from the Materials Project in space group Cmc2_1."]}, "run_times": {"this_property": ["Our DFT code, r²SCAN+U single point with Bader charges (14 atoms, 196 k-points, spin-polarised): 70 s on 4 vCPUs (AMD EPYC)."]}}